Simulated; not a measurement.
{"formula": "Pt5Ge2", "space_group": "C2/c", "property": "relaxed structure and formation energy", "method": {"name": "r²SCAN", "program": "our DFT code", "known_error": "On alloys and other crystals with few anions or none in our tests, it missed measured formation enthalpies by 0.05 eV per atom and volumes by 1.5% on average. Its competing phases and elements may have used any of our builds. Put on one zero, their energies agreed within 0.13 meV per atom in nine of ten, but about one magnetic run in fifty ended in another state."}, "notes": ["A learned potential took the relaxation's first steps, and DFT finished it. No distortion of lower symmetry was looked for, except any that an order of spins or orbitals brings, so the crystal may be unstable against one.", "The values with spin–orbit coupling rest on a further run, with no atom moved. All the others leave it out. In our tests on six compounds, our DFT code and VASP differed by 0.01 eV per atom on average in the coupling's effect on the formation energy.", "The hull is built from a list of measured and predicted phases of these elements, in the same method. Most of those were relaxed by a learned potential and then loosely by DFT, which in a few left the potential's cell as it was.", "In our tests the cohesive energies of 22 transition metals missed by 0.4 eV per atom on average, and a compound carries its elements' errors in proportion.", "The states at the Fermi level are averaged over about 0.1 eV.", "A label such as Pt1 counts that element's sites, in the structure's order.", "The formation energy is relative to fcc Pt and diamond Ge."], "structure": {"cell": {"a": 12.656, "b": 6.115, "c": 5.762, "beta": 93.73}, "sites": [["Pt", "4e", 0, 0.0429, 0.25], ["Pt", "8f", 0.119, 0.3029, 0.9602], ["Pt", "8f", 0.2251, 0.0754, 0.3358], ["Ge", "8f", 0.0882, 0.3044, 0.5293]], "relaxed_in": "r²SCAN", "before_relaxation": {"source": "a calculated one from the Alexandria database", "space_group": "C2/c", "cell": {"a": 12.773, "b": 6.186, "c": 5.78, "beta": 93.37}, "sites": [["Pt", "4e", 0, 0.0366, 0.25], ["Pt", "8f", 0.1187, 0.3051, 0.9652], ["Pt", "8f", 0.2249, 0.0708, 0.3327], ["Ge", "8f", 0.0895, 0.3016, 0.5281]]}}, "values": {"formation_energy_eV_per_atom": -0.274, "energy_above_hull_meV_per_atom": 92, "cohesive_energy_eV_per_atom": 5.44, "band_gap_eV": 0.0, "states_at_fermi_level_per_eV_per_atom": 0.39, "unenhanced_sommerfeld_coefficient_mJ_per_K2_per_mol_of_atoms": 0.92, "density_g_per_cm3": 16.73, "volume_Å3_per_atom": 15.89, "magnetic_order": "none", "formation_energy_with_spin_orbit_eV_per_atom": -0.237, "band_gap_with_spin_orbit_eV": 0.0, "states_at_fermi_level_with_spin_orbit_per_eV_per_atom": 0.4, "dimensions_of_bonding": 3, "is_polar": false, "nearest_neighbours_Å": {"Pt–Ge": 2.47}, "neighbours": {"Pt1": "4 Ge (2 at 2.48 and 2 at 2.75 Å) and 8 Pt at 2.81 to 2.93 Å [distorted cuboctahedron]", "Pt2": "3 Ge (1 at 2.47, 1 at 2.49 and 1 at 2.63 Å) and 6 Pt at 2.78 to 2.84 Å", "Pt3": "2 Ge at 2.54 and 2.55 Å and 10 Pt at 2.78 to 3.29 Å", "Ge": "7 Pt at 2.47 to 2.75 Å"}, "shortest_distances_of_other_pairs_Å": {"Ge–Ge": 3.28}, "lowest_mixture_of_other_formulas": [{"formula": "Pt2Ge", "space_group": "I4/mmm", "share_of_atoms": 0.857, "formation_energy_eV_per_atom": -0.428, "structure_is_by_analogy": true}, {"formula": "Pt", "share_of_atoms": 0.143}], "energy_above_that_mixture_meV_per_atom": 92}, "notes_on_the_results": {"notes": ["Another structure of this formula, one from OQMD in space group C2/c too but with its atoms arranged differently, lies 88 meV per atom below the crystal. That structure has a formation energy of −0.363 eV per atom and 16.2 Å³ per atom, and is listed with 14 atoms in its primitive cell. On its own mesh of k-points, that structure's gap is zero in r²SCAN.", "No lower state came from starting with parallel spins."]}, "run_times": {"relaxation_and_ground_state": ["The learned potential PET-MAD, first guess at the structure, which DFT may not use (14 atoms): 7 s on 4 vCPUs (AMD EPYC).", "Our DFT code, r²SCAN single point, 2 runs (14 atoms): 13 s (144 k-points, light settings) and 27 s (48 k-points, spin-polarised) on 4 vCPUs (Intel Xeon).", "Our DFT code, r²SCAN single point, 3 runs (14 atoms): from 9 s (144 k-points, spin-polarised, light settings) to 20 s (384 k-points) on 16 vCPUs (Intel Xeon), summing to 40 s.", "Our DFT code, r²SCAN relaxation (14 atoms, 192 k-points, 8 steps): 24 s on 16 vCPUs (Intel Xeon).", "Our DFT code, r²SCAN single point with band energies (14 atoms, 243 k-points, bands at 280 k-points): 48 s on 16 vCPUs (Intel Xeon).", "Our DFT code, r²SCAN single point with density of states (14 atoms, 90 k-points, 720-point k-mesh for the density of states): 22 s on 16 vCPUs (Intel Xeon).", "Our DFT code, r²SCAN+SOC single point with density of states (14 atoms, 90 k-points, 720-point k-mesh for the density of states): 1.9 min on 16 vCPUs (Intel Xeon).", "Together these used 70 vCPU-minutes."]}}